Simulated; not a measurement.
{"formula": "LaNiIrSnP", "space_group": "P4/nmm", "property": "relaxed structure and formation energy", "method": {"name": "r²SCAN", "program": "dft", "known_error": "On compounds other than oxides and halides in our tests, it missed measured formation enthalpies by 0.06 eV per atom and volumes by 1.6% on average. Its competing phases and elements may have used any of our builds. Put on one zero, their energies agreed within 0.13 meV per atom in nine of ten, but about one magnetic run in fifty ended in another state."}, "notes": ["A learned potential took the relaxation's first steps, and DFT finished it. No distortion of lower symmetry was looked for, except any that an order of spins or orbitals brings, so the crystal may be unstable against one.", "The values with spin–orbit coupling rest on a further run, with no atom moved. All the others leave it out.", "The hull is built from a list of measured and predicted phases of these elements, in the same method. Most of those were relaxed by a learned potential and then loosely by DFT, which in a few left the potential's cell as it was.", "In our tests the cohesive energies of 22 transition metals missed by 0.4 eV per atom on average, and a compound carries its elements' errors in proportion.", "The states at the Fermi level are averaged over about 0.1 eV.", "Our list of phases has no other structure of this formula, so none was compared.", "r²SCAN puts grey tin, the reference for Sn, about 0.1 eV per atom too far below white tin, the metal (against the real difference in Mehl et al., arXiv:2010.07168). So a metal's formation energy can be about 0.1 eV too high for each Sn atom, as our fit to measured intermetallics also finds, with a wide scatter. That changes its energy above the hull only where elemental Sn is a competing phase."], "structure": {"origin_choice": 2, "cell": {"a": 4.134, "c": 10.506}, "sites": [["La", "2c", 0.25, 0.25, 0.2362], ["Ni", "2c", 0.25, 0.25, 0.6589], ["Ir", "2a", 0.75, 0.25, 0], ["Sn", "2b", 0.75, 0.25, 0.5], ["P", "2c", 0.25, 0.25, 0.8694]], "relaxed_in": "r²SCAN", "before_relaxation": {"source": "a calculated one from the Open Quantum Materials Database", "space_group": "P4/nmm", "origin_choice": 2, "cell": {"a": 4.144, "c": 10.571}, "sites": [["La", "2c", 0.25, 0.25, 0.2354], ["Ni", "2c", 0.25, 0.25, 0.6591], ["Ir", "2a", 0.75, 0.25, 0], ["Sn", "2b", 0.75, 0.25, 0.5], ["P", "2c", 0.25, 0.25, 0.869]]}}, "values": {"formation_energy_eV_per_atom": -0.877, "energy_above_hull_meV_per_atom": 39, "cohesive_energy_eV_per_atom": 5.35, "band_gap_eV": 0.0, "states_at_fermi_level_per_eV_per_atom": 0.37, "unenhanced_sommerfeld_coefficient_mJ_per_K2_per_mol_of_atoms": 0.88, "density_g_per_cm3": 9.98, "volume_Å3_per_atom": 17.95, "magnetic_order": "none", "formation_energy_with_spin_orbit_eV_per_atom": -0.87, "band_gap_with_spin_orbit_eV": 0.0, "states_at_fermi_level_with_spin_orbit_per_eV_per_atom": 0.38, "dimensions_of_bonding": 3, "is_polar": false, "nearest_neighbours_Å": {"Ni–P": 2.21, "Ir–P": 2.48, "Ni–Sn": 2.66, "La–Ni": 3.12}, "neighbours": {"La": "4 Ni at 3.12 Å, 4 P at 3.13 Å, 4 Ir at 3.23 Å and 4 Sn at 3.46 Å [1 more P at 3.85 Å]", "Ni": "1 P at 2.21 Å, 4 Sn at 2.66 Å and 4 La at 3.12 Å", "Ir": "4 P at 2.48 Å, 4 Ir at 2.92 Å and 4 La at 3.23 Å [IrP₄ tetrahedron]", "Sn": "4 Ni at 2.66 Å, 4 Sn at 2.92 Å and 4 La at 3.46 Å [distorted cuboctahedron]", "P": "1 Ni at 2.21 Å, 4 Ir at 2.48 Å and 4 La at 3.13 Å"}, "lowest_mixture_of_other_formulas": [{"formula": "La2Ir3Sn5", "space_group": "Cmc2_1", "share_of_atoms": 0.4, "formation_energy_eV_per_atom": -0.696, "structure_is_from": "Alexandria"}, {"formula": "LaNi5P3", "space_group": "Cmcm", "share_of_atoms": 0.36, "formation_energy_eV_per_atom": -0.864, "structure_is_from": "the Materials Project"}, {"formula": "LaIrP", "space_group": "P2_13", "share_of_atoms": 0.24, "formation_energy_eV_per_atom": -1.361, "structure_is_from": "Alexandria"}], "energy_above_that_mixture_meV_per_atom": 39}, "notes_on_the_results": {"notes": ["Through its 4 P, La shares edges with 4 La and 4 Ir, and corners with 4 La (La–P–La 138°) and 8 Ir. Through its 4 P, Ir shares edges with 4 La and 4 Ir, and corners with 8 La and 4 Ir (Ir–P–Ir 113°). That count leaves out Ni and Sn.", "The formation energy is relative to double hcp La, ferromagnetic fcc Ni, fcc Ir, grey Sn and black P (measured enthalpies usually start from red P or else from white P, which lies higher).", "No lower state came from starting with parallel or opposed spins."]}, "run_times": {"relaxation_and_ground_state": ["The learned potential PET-OMat, first guess at the structure, which DFT may not use (10 atoms): 12 s on 4 vCPUs (AMD EPYC).", "r²SCAN single point, 8 runs (10 atoms): from 10 s (196 k-points, light settings) to 21 s (196 k-points, spin-polarised, light settings) on 4 vCPUs (AMD EPYC), summing to 1.9 min.", "r²SCAN single point, 4 runs (20 atoms, spin-polarised, light settings): from 11 s (98 k-points) to 27 s (108 k-points) on 16 vCPUs (AMD EPYC), summing to 73 s.", "r²SCAN relaxation (10 atoms, 256 k-points, 6 steps): 9 s on 16 vCPUs (AMD EPYC).", "r²SCAN single point with band energies (10 atoms, 256 k-points, bands at 126 k-points): 13 s on 16 vCPUs (AMD EPYC).", "r²SCAN single point with density of states (10 atoms, 147 k-points, 1,176-point k-mesh for the density of states): 15 s on 4 vCPUs (AMD EPYC).", "r²SCAN+SOC single point with density of states (10 atoms, 147 k-points, 1,176-point k-mesh for the density of states): 23 s on 16 vCPUs (AMD EPYC).", "Together these used 41 vCPU-minutes."]}}